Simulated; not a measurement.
{"material": "amorphous Be₀.₈Al₀.₂O₁.₁ on 4H-SiC", "family": "amorphous insulators on GaN and silicon carbide", "design": {"channel": "4H-SiC", "host": "Be", "guest": "Al", "share": 0.2, "nitrogen": 0}, "what": "one periodic stack of amorphous Be₀.₈Al₀.₂O₁.₁ and 4H-SiC(0001), with two interfaces", "formula": "Al12Be48C120H24O78Si120", "method": "Quenched from the melt with the learned potential PET-MAD, and partly relaxed in r²SCAN with the channel's inner planes held. The barriers use this stack's line-up, HSE06 edges for the channel, and dielectric-dependent PBE0 edges for the vibrating glass. The channel is two mirrored halves, whose backs are capped with hydrogen and face each other across a gap.", "check_against_measurements": {"summary": "Barriers for holes were compared with 18 photoemission values from three groups, mostly of simple oxides on GaN. A change of insulator within one group's values was 0.63 eV off, against 1.03 eV for predicting no change, but among the metal oxides alone it was hardly better than predicting no change. Barriers for electrons failed the same check (1.6 eV off, no better than no change), and oxynitrides, the interface's own dipole and the other properties are unchecked.", "properties": {"barrier for holes": {"bar": "missed, with an error in a change of 0.63 eV, where 0.5 was allowed and predicting no change gives 1.03", "least_change_taken_as_resolved": "0.65 eV"}}, "failed": {"barrier for electrons": "an error in a change of 1.63 eV, against a bar of 0.50 and 1.60 for predicting no change"}}, "known_limit": "Against 12 measured cases on GaN and SiC, ten of this method's conduction edges were within about 0.8 eV, as often high as low. MgO's was about 3 eV too low, and that of an oxide of Al and Ti 1.5 eV too high. So a change in the barrier for electrons between insulators was no better than predicting none.", "caveats": ["By our own rule, a cell is partly crystallised if its cations' strongest Bragg peak is over half a perfect crystal's. Glassy ones have 0.15 to 0.4 of it, and some lie between.", "The hybrid's gaps of these glasses can miss those of real films by about 2 eV either way. Silica's is 9.9 eV against a measured 8.9 (Afanas'ev and Stesmans, 2000), and MgO's barriers on GaN are 2.3 eV for holes and 0.1 for electrons, against a measured 1.2 and 2.8 (Supardan and colleagues, 2019)."], "quench_ps": 14.4, "partly_crystallised": false, "strongest_bragg_peak_of_the_cations": 0.257, "barriers_ev": {"electrons": 1.51, "holes": 3.352}, "r2scan_gap_at_one_k_point_ev": 2.347, "largest_force_left_ev_angstrom": 0.102, "structure_from_learned_potential": {"lattice_angstrom": [[9.228, 5.328, 0.0], [-9.228, 5.328, 0.0], [0.0, 0.0, 43.629]], "sites_fractional": [["Si", 0.9971, 0.4911, 0.6291], ["Si", 0.1667, 0.8316, 0.6295], ["Si", 0.9957, 0.9987, 0.6286], ["Si", 0.1608, 0.3277, 0.6283], ["Si", 0.3353, 0.6694, 0.629], ["Si", 0.3292, 0.1676, 0.628], ["Si", 0.5037, 0.5092, 0.6294], ["Si", 0.6677, 0.8359, 0.6271], ["Si", 0.4996, 0.0022, 0.6276], ["Si", 0.6657, 0.3353, 0.6284], ["Si", 0.8341, 0.6671, 0.6282], ["Si", 0.8316, 0.163, 0.6274], ["C", 0.1653, 0.663, 0.6152], ["C", 0.3315, 0.001, 0.6141], ["C", 0.1628, 0.1644, 0.6132], ["C", 0.3315, 0.4993, 0.6158], ["C", 0.4994, 0.8337, 0.6135], ["C", 0.4983, 0.337, 0.615], ["C", 0.6679, 0.6692, 0.613], ["C", 0.8322, 0.9987, 0.6128], ["C", 0.6673, 0.1685, 0.6139], ["C", 0.835, 0.4997, 0.6142], ["C", 0.0013, 0.8345, 0.6148], ["C", 0.998, 0.3295, 0.6129], ["Si", 0.1663, 0.6658, 0.5711], ["Si", 0.3326, 0.0001, 0.5708], ["Si", 0.1656, 0.166, 0.5703], ["Si", 0.333, 0.4998, 0.5712], ["Si", 0.4997, 0.8331, 0.5704], ["Si", 0.4997, 0.3344, 0.571], ["Si", 0.6668, 0.6669, 0.5703], ["Si", 0.8332, 0.9997, 0.57], ["Si", 0.667, 0.1672, 0.5706], ["Si", 0.8339, 0.4999, 0.5708], ["Si", 0.0005, 0.8338, 0.571], ["Si", 0.9996, 0.3327, 0.5702], ["C", 0.1667, 0.5, 0.5561], ["C", 0.3333, 0.8333, 0.5561], ["C", 0.1667, 1.0, 0.5561], ["C", 0.3333, 0.3333, 0.5561], ["C", 0.5, 0.6667, 0.5561], ["C", 0.5, 0.1667, 0.5561], ["C", 0.6667, 0.5, 0.5561], ["C", 0.8333, 0.8333, 0.5561], ["C", 0.6667, 1.0, 0.5561], ["C", 0.8333, 0.3333, 0.5561], ["C", 0.0, 0.6667, 0.5561], ["C", 0.0, 0.1667, 0.5561], ["Si", 0.1667, 0.5, 0.5127], ["Si", 0.3333, 0.8333, 0.5127], ["Si", 0.1667, 1.0, 0.5127], ["Si", 0.3333, 0.3333, 0.5127], ["Si", 0.5, 0.6667, 0.5127], ["Si", 0.5, 0.1667, 0.5127], ["Si", 0.6667, 0.5, 0.5127], ["Si", 0.8333, 0.8333, 0.5127], ["Si", 0.6667, 1.0, 0.5127], ["Si", 0.8333, 0.3333, 0.5127], ["Si", 0.0, 0.6667, 0.5127], ["Si", 0.0, 0.1667, 0.5127], ["C", 0.1667, 0.6667, 0.4982], ["C", 0.3333, 0.0, 0.4982], ["C", 0.1667, 0.1667, 0.4982], ["C", 0.3333, 0.5, 0.4982], ["C", 0.5, 0.8333, 0.4982], ["C", 0.5, 0.3333, 0.4982], ["C", 0.6667, 0.6667, 0.4982], ["C", 0.8333, 0.0, 0.4982], ["C", 0.6667, 0.1667, 0.4982], ["C", 0.8333, 0.5, 0.4982], ["C", 0.0, 0.8333, 0.4982], ["C", 0.0, 0.3333, 0.4982], ["Si", 0.1667, 0.6667, 0.455], ["Si", 0.3333, 0.0, 0.455], ["Si", 0.1667, 0.1667, 0.455], ["Si", 0.3333, 0.5, 0.455], ["Si", 0.5, 0.8333, 0.455], ["Si", 0.5, 0.3333, 0.455], ["Si", 0.6667, 0.6667, 0.455], ["Si", 0.8333, 0.0, 0.455], ["Si", 0.6667, 0.1667, 0.455], ["Si", 0.8333, 0.5, 0.455], ["Si", 0.0, 0.8333, 0.455], ["Si", 0.0, 0.3333, 0.455], ["C", 1.0, 0.5, 0.4407], ["C", 0.1667, 0.8333, 0.4407], ["C", 0.0, 0.0, 0.4407], ["C", 0.1667, 0.3333, 0.4407], ["C", 0.3333, 0.6667, 0.4407], ["C", 0.3333, 0.1667, 0.4407], ["C", 0.5, 0.5, 0.4407], ["C", 0.6667, 0.8333, 0.4407], ["C", 0.5, 1.0, 0.4407], ["C", 0.6667, 0.3333, 0.4407], ["C", 0.8333, 0.6667, 0.4407], ["C", 0.8333, 0.1667, 0.4407], ["Si", 1.0, 0.5, 0.3973], ["Si", 0.1667, 0.8333, 0.3973], ["Si", 0.0, 0.0, 0.3973], ["Si", 0.1667, 0.3333, 0.3973], ["Si", 0.3333, 0.6667, 0.3973], ["Si", 0.3333, 0.1667, 0.3973], ["Si", 0.5, 0.5, 0.3973], ["Si", 0.6667, 0.8333, 0.3973], ["Si", 0.5, 1.0, 0.3973], ["Si", 0.6667, 0.3333, 0.3973], ["Si", 0.8333, 0.6667, 0.3973], ["Si", 0.8333, 0.1667, 0.3973], ["C", 0.1667, 0.6667, 0.3828], ["C", 0.3333, 0.0, 0.3828], ["C", 0.1667, 0.1667, 0.3828], ["C", 0.3333, 0.5, 0.3828], ["C", 0.5, 0.8333, 0.3828], ["C", 0.5, 0.3333, 0.3828], ["C", 0.6667, 0.6667, 0.3828], ["C", 0.8333, 0.0, 0.3828], ["C", 0.6667, 0.1667, 0.3828], ["C", 0.8333, 0.5, 0.3828], ["C", 0.0, 0.8333, 0.3828], ["C", 0.0, 0.3333, 0.3828], ["H", 0.1667, 0.6667, 0.3583], ["H", 0.3333, 0.0, 0.3583], ["H", 0.1667, 0.1667, 0.3583], ["H", 0.3333, 0.5, 0.3583], ["H", 0.5, 0.8333, 0.3583], ["H", 0.5, 0.3333, 0.3583], ["H", 0.6667, 0.6667, 0.3583], ["H", 0.8333, 0.0, 0.3583], ["H", 0.6667, 0.1667, 0.3583], ["H", 0.8333, 0.5, 0.3583], ["H", 0.0, 0.8333, 0.3583], ["H", 0.0, 0.3333, 0.3583], ["Si", 0.0043, 0.5164, 0.9976], ["Si", 0.1712, 0.8436, 0.0016], ["Si", 0.9992, 0.0032, 0.0003], ["Si", 0.1724, 0.3401, 0.9968], ["Si", 0.3359, 0.6784, 0.0001], ["Si", 0.3327, 0.1697, 0.0011], ["Si", 0.5049, 0.4972, 0.9977], ["Si", 0.6653, 0.8366, 0.0013], ["Si", 0.508, 0.0076, 0.0007], ["Si", 0.673, 0.3346, 0.0024], ["Si", 0.8358, 0.671, 0.0005], ["Si", 0.8368, 0.1685, 0.0015], ["C", 0.1686, 0.6734, 0.0148], ["C", 0.3395, 0.0069, 0.0148], ["C", 0.1665, 0.1719, 0.0142], ["C", 0.3393, 0.5065, 0.0118], ["C", 0.5019, 0.8386, 0.0156], ["C", 0.5029, 0.3342, 0.0146], ["C", 0.6661, 0.6678, 0.0133], ["C", 0.834, 0.0016, 0.0157], ["C", 0.6722, 0.17, 0.0161], ["C", 0.8367, 0.5046, 0.0149], ["C", 0.0021, 0.8384, 0.0148], ["C", 0.005, 0.3431, 0.0111], ["Si", 0.1665, 0.6672, 0.0578], ["Si", 0.3345, 0.0012, 0.058], ["Si", 0.1663, 0.1678, 0.0575], ["Si", 0.3347, 0.501, 0.0566], ["Si", 0.5001, 0.834, 0.0582], ["Si", 0.5003, 0.3337, 0.0579], ["Si", 0.6658, 0.6662, 0.0573], ["Si", 0.8334, 0.0001, 0.0583], ["Si", 0.6673, 0.1668, 0.0586], ["Si", 0.8346, 0.5009, 0.0579], ["Si", 0.0002, 0.8342, 0.0579], ["Si", 0.0016, 0.3358, 0.0565], ["C", 0.1667, 0.5, 0.072], ["C", 0.3333, 0.8333, 0.072], ["C", 0.1667, 1.0, 0.072], ["C", 0.3333, 0.3333, 0.072], ["C", 0.5, 0.6667, 0.072], ["C", 0.5, 0.1667, 0.072], ["C", 0.6667, 0.5, 0.072], ["C", 0.8333, 0.8333, 0.072], ["C", 0.6667, 1.0, 0.072], ["C", 0.8333, 0.3333, 0.072], ["C", 0.0, 0.6667, 0.072], ["C", 0.0, 0.1667, 0.072], ["Si", 0.1667, 0.5, 0.1154], ["Si", 0.3333, 0.8333, 0.1154], ["Si", 0.1667, 1.0, 0.1154], ["Si", 0.3333, 0.3333, 0.1154], ["Si", 0.5, 0.6667, 0.1154], ["Si", 0.5, 0.1667, 0.1154], ["Si", 0.6667, 0.5, 0.1154], ["Si", 0.8333, 0.8333, 0.1154], ["Si", 0.6667, 1.0, 0.1154], ["Si", 0.8333, 0.3333, 0.1154], ["Si", 0.0, 0.6667, 0.1154], ["Si", 0.0, 0.1667, 0.1154], ["C", 0.1667, 0.6667, 0.1299], ["C", 0.3333, 0.0, 0.1299], ["C", 0.1667, 0.1667, 0.1299], ["C", 0.3333, 0.5, 0.1299], ["C", 0.5, 0.8333, 0.1299], ["C", 0.5, 0.3333, 0.1299], ["C", 0.6667, 0.6667, 0.1299], ["C", 0.8333, 0.0, 0.1299], ["C", 0.6667, 0.1667, 0.1299], ["C", 0.8333, 0.5, 0.1299], ["C", 0.0, 0.8333, 0.1299], ["C", 0.0, 0.3333, 0.1299], ["Si", 0.1667, 0.6667, 0.1731], ["Si", 0.3333, 0.0, 0.1731], ["Si", 0.1667, 0.1667, 0.1731], ["Si", 0.3333, 0.5, 0.1731], ["Si", 0.5, 0.8333, 0.1731], ["Si", 0.5, 0.3333, 0.1731], ["Si", 0.6667, 0.6667, 0.1731], ["Si", 0.8333, 0.0, 0.1731], ["Si", 0.6667, 0.1667, 0.1731], ["Si", 0.8333, 0.5, 0.1731], ["Si", 0.0, 0.8333, 0.1731], ["Si", 0.0, 0.3333, 0.1731], ["C", 1.0, 0.5, 0.1874], ["C", 0.1667, 0.8333, 0.1874], ["C", 0.0, 0.0, 0.1874], ["C", 0.1667, 0.3333, 0.1874], ["C", 0.3333, 0.6667, 0.1874], ["C", 0.3333, 0.1667, 0.1874], ["C", 0.5, 0.5, 0.1874], ["C", 0.6667, 0.8333, 0.1874], ["C", 0.5, 1.0, 0.1874], ["C", 0.6667, 0.3333, 0.1874], ["C", 0.8333, 0.6667, 0.1874], ["C", 0.8333, 0.1667, 0.1874], ["Si", 1.0, 0.5, 0.2308], ["Si", 0.1667, 0.8333, 0.2308], ["Si", 0.0, 0.0, 0.2308], ["Si", 0.1667, 0.3333, 0.2308], ["Si", 0.3333, 0.6667, 0.2308], ["Si", 0.3333, 0.1667, 0.2308], ["Si", 0.5, 0.5, 0.2308], ["Si", 0.6667, 0.8333, 0.2308], ["Si", 0.5, 1.0, 0.2308], ["Si", 0.6667, 0.3333, 0.2308], ["Si", 0.8333, 0.6667, 0.2308], ["Si", 0.8333, 0.1667, 0.2308], ["C", 0.1667, 0.6667, 0.2453], ["C", 0.3333, 0.0, 0.2453], ["C", 0.1667, 0.1667, 0.2453], ["C", 0.3333, 0.5, 0.2453], ["C", 0.5, 0.8333, 0.2453], ["C", 0.5, 0.3333, 0.2453], ["C", 0.6667, 0.6667, 0.2453], ["C", 0.8333, 0.0, 0.2453], ["C", 0.6667, 0.1667, 0.2453], ["C", 0.8333, 0.5, 0.2453], ["C", 0.0, 0.8333, 0.2453], ["C", 0.0, 0.3333, 0.2453], ["H", 0.1667, 0.6667, 0.2698], ["H", 0.3333, 0.0, 0.2698], ["H", 0.1667, 0.1667, 0.2698], ["H", 0.3333, 0.5, 0.2698], ["H", 0.5, 0.8333, 0.2698], ["H", 0.5, 0.3333, 0.2698], ["H", 0.6667, 0.6667, 0.2698], ["H", 0.8333, 0.0, 0.2698], ["H", 0.6667, 0.1667, 0.2698], ["H", 0.8333, 0.5, 0.2698], ["H", 0.0, 0.8333, 0.2698], ["H", 0.0, 0.3333, 0.2698], ["O", 0.7926, 0.9748, 0.9075], ["O", 0.5676, 0.9229, 0.76], ["O", 0.1113, 0.6282, 0.823], ["O", 0.3187, 0.4637, 0.8008], ["Be", 0.8671, 0.2121, 0.8969], ["O", 0.9563, 0.3053, 0.7158], ["Be", 0.6359, 0.8677, 0.7347], ["Be", 0.1527, 0.3608, 0.7992], ["O", 0.3135, 0.3215, 0.9112], ["Be", 0.9785, 0.3145, 0.7536], ["Be", 0.8178, 0.6789, 0.8269], ["Be", 0.6645, 0.4972, 0.7771], ["Al", 0.3904, 0.0634, 0.8103], ["O", 0.8238, 0.6629, 0.6648], ["O", 0.5373, 0.7235, 0.8123], ["O", 0.1978, 0.3458, 0.9596], ["O", 0.9797, 0.4552, 0.7718], ["O", 0.739, 0.2034, 0.9151], ["O", 0.337, 0.721, 0.9636], ["O", 0.4978, 0.0035, 0.6639], ["O", 0.6853, 0.3216, 0.9647], ["O", 0.5217, 0.2474, 0.9153], ["O", 0.1833, 0.8624, 0.964], ["O", 0.1215, 0.615, 0.7146], ["Al", 0.5149, 0.864, 0.8341], ["O", 0.2225, 0.2935, 0.8524], ["O", 0.2051, 0.7531, 0.9134], ["Al", 0.395, 0.8992, 0.7537], ["Be", 0.8362, 0.6049, 0.7251], ["Be", 0.6802, 0.0506, 0.781], ["Be", 0.979, 0.4732, 0.7016], ["Be", 0.89, 0.5901, 0.9428], ["O", 0.5357, 0.7226, 0.7172], ["Al", 0.2554, 0.752, 0.6902], ["Be", 0.7972, 0.3317, 0.7787], ["O", 0.0499, 0.3496, 0.8246], ["O", 0.5268, 0.5547, 0.667], ["O", 0.5194, 0.2452, 0.8172], ["Be", 0.6959, 0.3962, 0.8247], ["O", 0.2479, 0.0235, 0.9115], ["O", 0.9854, 0.0131, 0.6668], ["Be", 0.1861, 0.7208, 0.9481], ["Be", 0.3477, 0.5917, 0.8728], ["Be", 0.4277, 0.5664, 0.8236], ["Be", 0.3543, 0.3607, 0.8756], ["O", 0.4865, 0.2619, 0.7157], ["Be", 0.4984, 0.8532, 0.9497], ["O", 0.2309, 0.7512, 0.768], ["O", 0.6962, 0.5979, 0.7161], ["O", 0.4597, 0.5507, 0.8589], ["O", 0.6809, 0.4055, 0.8606], ["Al", 0.0616, 0.9286, 0.8403], ["Be", 0.8215, 0.9952, 0.6796], ["Al", 0.0612, 0.6238, 0.7516], ["O", 0.805, 0.3396, 0.8161], ["O", 0.8303, 0.6597, 0.964], ["Be", 0.5174, 0.7042, 0.6813], ["O", 0.5511, 0.5525, 0.7673], ["Be", 0.6817, 0.5967, 0.6811], ["Be", 0.3614, 0.1878, 0.9026], ["O", 0.0361, 0.2848, 0.8976], ["O", 0.1339, 0.2996, 0.6661], ["O", 0.4912, 0.8316, 0.9148], ["O", 0.6644, 0.3614, 0.7644], ["Be", 0.3933, 0.4279, 0.7757], ["Be", 0.327, 0.7192, 0.9044], ["Al", 0.6704, 0.3182, 0.7032], ["Be", 0.3444, 0.2097, 0.6985], ["Al", 0.8269, 0.9927, 0.9465], ["O", 0.776, 0.5278, 0.9153], ["O", 0.9793, 0.0258, 0.8557], ["O", 0.1352, 0.836, 0.8629], ["Al", 0.1546, 0.1684, 0.7514], ["O", 0.6576, 0.8517, 0.9635], ["O", 0.1713, 0.8176, 0.6664], ["O", 0.9478, 0.8111, 0.8107], ["O", 0.2274, 0.0611, 0.8224], ["O", 0.196, 0.1727, 0.713], ["Al", 0.4811, 0.2368, 0.7556], ["O", 0.5019, 0.453, 0.9599], ["O", 0.3468, 0.7305, 0.8611], ["O", 0.6728, 0.8476, 0.6654], ["O", 0.6521, 0.1484, 0.7129], ["O", 0.3802, 0.8966, 0.7142], ["O", 0.5338, 0.0164, 0.9631], ["Al", 0.0358, 0.2335, 0.8566], ["Be", 0.3259, 0.3218, 0.9472], ["Be", 0.6107, 0.7137, 0.7828], ["O", 0.978, 0.9979, 0.9631], ["O", 0.8445, 0.1519, 0.6652], ["O", 0.0118, 0.9841, 0.7586], ["Be", 0.6923, 0.1741, 0.9492], ["O", 0.0963, 0.2815, 0.7675], ["O", 0.659, 0.3437, 0.665], ["Be", 0.2825, 0.198, 0.8424], ["O", 0.9939, 0.4504, 0.6661], ["Be", 0.1952, 0.7329, 0.8507], ["O", 0.3608, 0.8832, 0.8174], ["O", 0.8011, 0.1895, 0.7637], ["Be", 0.1883, 0.3826, 0.914], ["O", 0.9433, 0.6985, 0.7523], ["O", 0.7294, 0.8081, 0.7592], ["O", 0.8207, 0.1472, 0.9639], ["O", 0.3572, 0.6865, 0.6677], ["Be", 0.1963, 0.876, 0.8963], ["O", 0.7247, 0.5449, 0.8084], ["O", 0.8363, 0.1509, 0.862], ["Be", 0.988, 0.2961, 0.679], ["Be", 0.2407, 0.0131, 0.946], ["Be", 0.1374, 0.155, 0.6786], ["O", 0.6489, 0.0316, 0.8155], ["Be", 0.5405, 0.2527, 0.8542], ["O", 0.315, 0.1654, 0.9633], ["Be", 0.6277, 0.6936, 0.8591], ["O", 0.0187, 0.5681, 0.9603], ["O", 0.4058, 0.058, 0.7693], ["O", 0.7657, 0.6805, 0.8609], ["Be", 0.7189, 0.1632, 0.8401], ["Be", 0.6292, 0.8865, 0.8978], ["O", 0.8404, 0.4696, 0.7147], ["O", 0.7976, 0.9997, 0.7188], ["Be", 0.228, 0.7426, 0.8026], ["O", 0.2774, 0.5469, 0.9034], ["Al", 0.6202, 0.4033, 0.9371], ["Be", 0.5173, 0.0226, 0.697], ["Be", 0.9873, 0.4485, 0.814], ["Be", 0.7957, 0.1585, 0.7251], ["Be", 0.8261, 0.9929, 0.8693], ["Be", 0.7478, 0.5399, 0.8797], ["O", 0.3964, 0.2364, 0.8675], ["O", 0.6443, 0.8519, 0.8631], ["O", 0.5824, 0.1322, 0.8633], ["O", 0.2994, 0.1696, 0.6651], ["Be", 0.6103, 0.6486, 0.7342], ["Be", 0.6145, 0.1947, 0.8964], ["Be", 0.8635, 0.9423, 0.7441], ["Be", 0.9623, 0.8287, 0.7743], ["O", 0.3395, 0.2698, 0.7666]]}, "structure_after_r2scan": {"lattice_angstrom": [[9.228, 5.328, 0.0], [-9.228, 5.328, 0.0], [0.0, 0.0, 43.629]], "sites_fractional": [["Si", 0.9958, 0.489, 0.629], ["Si", 0.1657, 0.8292, 0.6294], ["Si", 0.9948, 0.9965, 0.6282], ["Si", 0.1603, 0.3261, 0.6281], ["Si", 0.3343, 0.6674, 0.6287], ["Si", 0.328, 0.1653, 0.6277], ["Si", 0.5027, 0.5067, 0.6289], ["Si", 0.6663, 0.8338, 0.6268], ["Si", 0.498, 0.0005, 0.6276], ["Si", 0.6643, 0.3332, 0.6282], ["Si", 0.8329, 0.665, 0.628], ["Si", 0.8304, 0.1609, 0.6271], ["C", 0.1641, 0.6609, 0.6151], ["C", 0.3303, 0.999, 0.614], ["C", 0.1621, 0.1629, 0.613], ["C", 0.3305, 0.4976, 0.6157], ["C", 0.4984, 0.8324, 0.6135], ["C", 0.4972, 0.3348, 0.6148], ["C", 0.6671, 0.6676, 0.6128], ["C", 0.8311, 0.9969, 0.6126], ["C", 0.6662, 0.1667, 0.6139], ["C", 0.834, 0.4979, 0.6142], ["C", 0.0004, 0.8324, 0.6148], ["C", 0.9972, 0.3278, 0.6128], ["Si", 0.1661, 0.6653, 0.5711], ["Si", 0.3323, 0.9998, 0.5707], ["Si", 0.1654, 0.1657, 0.5702], ["Si", 0.3327, 0.4994, 0.5711], ["Si", 0.4996, 0.833, 0.5704], ["Si", 0.4994, 0.334, 0.5709], ["Si", 0.6667, 0.6668, 0.5702], ["Si", 0.833, 0.9993, 0.5699], ["Si", 0.6669, 0.167, 0.5706], ["Si", 0.8339, 0.4996, 0.5708], ["Si", 0.0004, 0.8335, 0.571], ["Si", 0.9994, 0.3323, 0.5702], ["C", 0.1667, 0.5, 0.5561], ["C", 0.3333, 0.8333, 0.5561], ["C", 0.1667, 1.0, 0.5561], ["C", 0.3333, 0.3333, 0.5561], ["C", 0.5, 0.6667, 0.5561], ["C", 0.5, 0.1667, 0.5561], ["C", 0.6667, 0.5, 0.5561], ["C", 0.8333, 0.8333, 0.5561], ["C", 0.6667, 1.0, 0.5561], ["C", 0.8333, 0.3333, 0.5561], ["C", 0.0, 0.6667, 0.5561], ["C", 0.0, 0.1667, 0.5561], ["Si", 0.1667, 0.5, 0.5127], ["Si", 0.3333, 0.8333, 0.5127], ["Si", 0.1667, 1.0, 0.5127], ["Si", 0.3333, 0.3333, 0.5127], ["Si", 0.5, 0.6667, 0.5127], ["Si", 0.5, 0.1667, 0.5127], ["Si", 0.6667, 0.5, 0.5127], ["Si", 0.8333, 0.8333, 0.5127], ["Si", 0.6667, 1.0, 0.5127], ["Si", 0.8333, 0.3333, 0.5127], ["Si", 0.0, 0.6667, 0.5127], ["Si", 0.0, 0.1667, 0.5127], ["C", 0.1667, 0.6667, 0.4982], ["C", 0.3333, 0.0, 0.4982], ["C", 0.1667, 0.1667, 0.4982], ["C", 0.3333, 0.5, 0.4982], ["C", 0.5, 0.8333, 0.4982], ["C", 0.5, 0.3333, 0.4982], ["C", 0.6667, 0.6667, 0.4982], ["C", 0.8333, 0.0, 0.4982], ["C", 0.6667, 0.1667, 0.4982], ["C", 0.8333, 0.5, 0.4982], ["C", 0.0, 0.8333, 0.4982], ["C", 0.0, 0.3333, 0.4982], ["Si", 0.1667, 0.6667, 0.455], ["Si", 0.3333, 0.0, 0.455], ["Si", 0.1667, 0.1667, 0.455], ["Si", 0.3333, 0.5, 0.455], ["Si", 0.5, 0.8333, 0.455], ["Si", 0.5, 0.3333, 0.455], ["Si", 0.6667, 0.6667, 0.455], ["Si", 0.8333, 0.0, 0.455], ["Si", 0.6667, 0.1667, 0.455], ["Si", 0.8333, 0.5, 0.455], ["Si", 0.0, 0.8333, 0.455], ["Si", 0.0, 0.3333, 0.455], ["C", 1.0, 0.5, 0.4407], ["C", 0.1667, 0.8333, 0.4407], ["C", 0.0, 0.0, 0.4407], ["C", 0.1667, 0.3333, 0.4407], ["C", 0.3333, 0.6667, 0.4407], ["C", 0.3333, 0.1667, 0.4407], ["C", 0.5, 0.5, 0.4407], ["C", 0.6667, 0.8333, 0.4407], ["C", 0.5, 1.0, 0.4407], ["C", 0.6667, 0.3333, 0.4407], ["C", 0.8333, 0.6667, 0.4407], ["C", 0.8333, 0.1667, 0.4407], ["Si", 1.0, 0.5, 0.3973], ["Si", 0.1667, 0.8333, 0.3973], ["Si", 0.0, 0.0, 0.3973], ["Si", 0.1667, 0.3333, 0.3973], ["Si", 0.3333, 0.6667, 0.3973], ["Si", 0.3333, 0.1667, 0.3973], ["Si", 0.5, 0.5, 0.3973], ["Si", 0.6667, 0.8333, 0.3973], ["Si", 0.5, 1.0, 0.3973], ["Si", 0.6667, 0.3333, 0.3973], ["Si", 0.8333, 0.6667, 0.3973], ["Si", 0.8333, 0.1667, 0.3973], ["C", 0.1667, 0.6667, 0.3828], ["C", 0.3333, 0.0, 0.3828], ["C", 0.1667, 0.1667, 0.3828], ["C", 0.3333, 0.5, 0.3828], ["C", 0.5, 0.8333, 0.3828], ["C", 0.5, 0.3333, 0.3828], ["C", 0.6667, 0.6667, 0.3828], ["C", 0.8333, 0.0, 0.3828], ["C", 0.6667, 0.1667, 0.3828], ["C", 0.8333, 0.5, 0.3828], ["C", 0.0, 0.8333, 0.3828], ["C", 0.0, 0.3333, 0.3828], ["H", 0.1667, 0.6667, 0.3583], ["H", 0.3333, 0.0, 0.3583], ["H", 0.1667, 0.1667, 0.3583], ["H", 0.3333, 0.5, 0.3583], ["H", 0.5, 0.8333, 0.3583], ["H", 0.5, 0.3333, 0.3583], ["H", 0.6667, 0.6667, 0.3583], ["H", 0.8333, 0.0, 0.3583], ["H", 0.6667, 0.1667, 0.3583], ["H", 0.8333, 0.5, 0.3583], ["H", 0.0, 0.8333, 0.3583], ["H", 0.0, 0.3333, 0.3583], ["Si", 0.0026, 0.5128, 0.9977], ["Si", 0.1696, 0.8408, 0.0015], ["Si", 0.9982, 0.0009, 0.0002], ["Si", 0.171, 0.3374, 0.9965], ["Si", 0.3344, 0.6751, 0.0], ["Si", 0.3312, 0.1666, 0.0009], ["Si", 0.5035, 0.4946, 0.9975], ["Si", 0.664, 0.8338, 0.0013], ["Si", 0.5063, 0.0049, 0.0005], ["Si", 0.6719, 0.3323, 0.0022], ["Si", 0.8349, 0.669, 0.0001], ["Si", 0.8358, 0.1661, 0.0014], ["C", 0.1674, 0.6709, 0.0147], ["C", 0.3381, 0.0044, 0.0147], ["C", 0.1657, 0.1699, 0.014], ["C", 0.3379, 0.5042, 0.0114], ["C", 0.5006, 0.836, 0.0154], ["C", 0.5018, 0.3318, 0.0144], ["C", 0.6653, 0.6656, 0.013], ["C", 0.8331, 0.9995, 0.0156], ["C", 0.671, 0.1678, 0.0159], ["C", 0.8353, 0.5025, 0.0147], ["C", 0.0011, 0.8363, 0.0147], ["C", 0.004, 0.3404, 0.0109], ["Si", 0.1662, 0.6669, 0.0577], ["Si", 0.3345, 0.0009, 0.0579], ["Si", 0.166, 0.1673, 0.0573], ["Si", 0.3346, 0.5007, 0.0565], ["Si", 0.4999, 0.8337, 0.0581], ["Si", 0.5001, 0.3331, 0.0577], ["Si", 0.6656, 0.6658, 0.0572], ["Si", 0.8332, 0.9997, 0.0582], ["Si", 0.6672, 0.1664, 0.0585], ["Si", 0.8343, 0.5005, 0.0578], ["Si", 0.0, 0.8338, 0.0578], ["Si", 0.0012, 0.3352, 0.0565], ["C", 0.1667, 0.5, 0.072], ["C", 0.3333, 0.8333, 0.072], ["C", 0.1667, 1.0, 0.072], ["C", 0.3333, 0.3333, 0.072], ["C", 0.5, 0.6667, 0.072], ["C", 0.5, 0.1667, 0.072], ["C", 0.6667, 0.5, 0.072], ["C", 0.8333, 0.8333, 0.072], ["C", 0.6667, 1.0, 0.072], ["C", 0.8333, 0.3333, 0.072], ["C", 0.0, 0.6667, 0.072], ["C", 0.0, 0.1667, 0.072], ["Si", 0.1667, 0.5, 0.1154], ["Si", 0.3333, 0.8333, 0.1154], ["Si", 0.1667, 1.0, 0.1154], ["Si", 0.3333, 0.3333, 0.1154], ["Si", 0.5, 0.6667, 0.1154], ["Si", 0.5, 0.1667, 0.1154], ["Si", 0.6667, 0.5, 0.1154], ["Si", 0.8333, 0.8333, 0.1154], ["Si", 0.6667, 1.0, 0.1154], ["Si", 0.8333, 0.3333, 0.1154], ["Si", 0.0, 0.6667, 0.1154], ["Si", 0.0, 0.1667, 0.1154], ["C", 0.1667, 0.6667, 0.1299], ["C", 0.3333, 0.0, 0.1299], ["C", 0.1667, 0.1667, 0.1299], ["C", 0.3333, 0.5, 0.1299], ["C", 0.5, 0.8333, 0.1299], ["C", 0.5, 0.3333, 0.1299], ["C", 0.6667, 0.6667, 0.1299], ["C", 0.8333, 0.0, 0.1299], ["C", 0.6667, 0.1667, 0.1299], ["C", 0.8333, 0.5, 0.1299], ["C", 0.0, 0.8333, 0.1299], ["C", 0.0, 0.3333, 0.1299], ["Si", 0.1667, 0.6667, 0.1731], ["Si", 0.3333, 0.0, 0.1731], ["Si", 0.1667, 0.1667, 0.1731], ["Si", 0.3333, 0.5, 0.1731], ["Si", 0.5, 0.8333, 0.1731], ["Si", 0.5, 0.3333, 0.1731], ["Si", 0.6667, 0.6667, 0.1731], ["Si", 0.8333, 0.0, 0.1731], ["Si", 0.6667, 0.1667, 0.1731], ["Si", 0.8333, 0.5, 0.1731], ["Si", 0.0, 0.8333, 0.1731], ["Si", 0.0, 0.3333, 0.1731], ["C", 1.0, 0.5, 0.1874], ["C", 0.1667, 0.8333, 0.1874], ["C", 0.0, 0.0, 0.1874], ["C", 0.1667, 0.3333, 0.1874], ["C", 0.3333, 0.6667, 0.1874], ["C", 0.3333, 0.1667, 0.1874], ["C", 0.5, 0.5, 0.1874], ["C", 0.6667, 0.8333, 0.1874], ["C", 0.5, 1.0, 0.1874], ["C", 0.6667, 0.3333, 0.1874], ["C", 0.8333, 0.6667, 0.1874], ["C", 0.8333, 0.1667, 0.1874], ["Si", 1.0, 0.5, 0.2308], ["Si", 0.1667, 0.8333, 0.2308], ["Si", 0.0, 0.0, 0.2308], ["Si", 0.1667, 0.3333, 0.2308], ["Si", 0.3333, 0.6667, 0.2308], ["Si", 0.3333, 0.1667, 0.2308], ["Si", 0.5, 0.5, 0.2308], ["Si", 0.6667, 0.8333, 0.2308], ["Si", 0.5, 1.0, 0.2308], ["Si", 0.6667, 0.3333, 0.2308], ["Si", 0.8333, 0.6667, 0.2308], ["Si", 0.8333, 0.1667, 0.2308], ["C", 0.1667, 0.6667, 0.2453], ["C", 0.3333, 0.0, 0.2453], ["C", 0.1667, 0.1667, 0.2453], ["C", 0.3333, 0.5, 0.2453], ["C", 0.5, 0.8333, 0.2453], ["C", 0.5, 0.3333, 0.2453], ["C", 0.6667, 0.6667, 0.2453], ["C", 0.8333, 0.0, 0.2453], ["C", 0.6667, 0.1667, 0.2453], ["C", 0.8333, 0.5, 0.2453], ["C", 0.0, 0.8333, 0.2453], ["C", 0.0, 0.3333, 0.2453], ["H", 0.1667, 0.6667, 0.2698], ["H", 0.3333, 0.0, 0.2698], ["H", 0.1667, 0.1667, 0.2698], ["H", 0.3333, 0.5, 0.2698], ["H", 0.5, 0.8333, 0.2698], ["H", 0.5, 0.3333, 0.2698], ["H", 0.6667, 0.6667, 0.2698], ["H", 0.8333, 0.0, 0.2698], ["H", 0.6667, 0.1667, 0.2698], ["H", 0.8333, 0.5, 0.2698], ["H", 0.0, 0.8333, 0.2698], ["H", 0.0, 0.3333, 0.2698], ["O", 0.7893, 0.9632, 0.9078], ["O", 0.5652, 0.9138, 0.7601], ["O", 0.1076, 0.6163, 0.8233], ["O", 0.3149, 0.4537, 0.8006], ["Be", 0.8657, 0.2077, 0.8969], ["O", 0.9537, 0.297, 0.7158], ["Be", 0.6342, 0.86, 0.7347], ["Be", 0.1488, 0.3493, 0.7991], ["O", 0.3108, 0.3127, 0.9112], ["Be", 0.9761, 0.3056, 0.7535], ["Be", 0.8147, 0.6675, 0.8268], ["Be", 0.6595, 0.4861, 0.7771], ["Al", 0.3856, 0.0522, 0.8101], ["O", 0.8216, 0.6602, 0.6647], ["O", 0.5325, 0.7128, 0.8123], ["O", 0.1953, 0.3412, 0.9591], ["O", 0.9769, 0.4449, 0.7716], ["O", 0.7366, 0.1964, 0.9151], ["O", 0.3348, 0.7162, 0.9634], ["O", 0.4933, 0.0022, 0.6638], ["O", 0.6837, 0.3171, 0.9645], ["O", 0.5175, 0.2374, 0.9153], ["O", 0.1814, 0.8575, 0.9637], ["O", 0.118, 0.6088, 0.7144], ["Al", 0.5106, 0.8529, 0.8343], ["O", 0.2187, 0.283, 0.8522], ["O", 0.2016, 0.7435, 0.9135], ["Al", 0.3918, 0.8879, 0.7538], ["Be", 0.8328, 0.5944, 0.7253], ["Be", 0.6768, 0.0412, 0.7812], ["Be", 0.9765, 0.4681, 0.7013], ["Be", 0.8861, 0.5825, 0.9431], ["O", 0.5353, 0.7156, 0.717], ["Al", 0.252, 0.7455, 0.6899], ["Be", 0.7936, 0.3223, 0.7787], ["O", 0.0444, 0.336, 0.8243], ["O", 0.5258, 0.551, 0.6666], ["O", 0.5166, 0.2328, 0.8175], ["Be", 0.6925, 0.3854, 0.8246], ["O", 0.2428, 0.0143, 0.9114], ["O", 0.9841, 0.0096, 0.6665], ["Be", 0.1827, 0.715, 0.9485], ["Be", 0.346, 0.584, 0.8734], ["Be", 0.4222, 0.5565, 0.8237], ["Be", 0.3497, 0.3501, 0.8755], ["O", 0.4823, 0.2499, 0.7153], ["Be", 0.4961, 0.8488, 0.9499], ["O", 0.229, 0.7389, 0.7684], ["O", 0.6935, 0.5886, 0.716], ["O", 0.4558, 0.5406, 0.8591], ["O", 0.6776, 0.3946, 0.8605], ["Al", 0.0572, 0.9171, 0.8407], ["Be", 0.82, 0.9904, 0.6791], ["Al", 0.0591, 0.6141, 0.7518], ["O", 0.8028, 0.3313, 0.8159], ["O", 0.8299, 0.6575, 0.9635], ["Be", 0.5164, 0.6995, 0.681], ["O", 0.5475, 0.5429, 0.7672], ["Be", 0.679, 0.5887, 0.6808], ["Be", 0.3573, 0.1781, 0.9027], ["O", 0.0339, 0.2784, 0.8976], ["O", 0.1321, 0.296, 0.6659], ["O", 0.488, 0.8236, 0.9149], ["O", 0.6601, 0.3508, 0.7644], ["Be", 0.3896, 0.4177, 0.7755], ["Be", 0.3236, 0.7083, 0.9061], ["Al", 0.6665, 0.3085, 0.7026], ["Be", 0.3403, 0.2002, 0.6982], ["Al", 0.825, 0.9875, 0.9468], ["O", 0.771, 0.5174, 0.9154], ["O", 0.9753, 0.0154, 0.8558], ["O", 0.13, 0.8236, 0.8631], ["Al", 0.1517, 0.1583, 0.7513], ["O", 0.6552, 0.8472, 0.9634], ["O", 0.1698, 0.8133, 0.6663], ["O", 0.9448, 0.8002, 0.8108], ["O", 0.223, 0.0496, 0.8226], ["O", 0.1926, 0.1655, 0.7127], ["Al", 0.4774, 0.2255, 0.7552], ["O", 0.4991, 0.4481, 0.9595], ["O", 0.3436, 0.7195, 0.8606], ["O", 0.6713, 0.845, 0.6651], ["O", 0.6508, 0.1398, 0.7123], ["O", 0.3788, 0.887, 0.7143], ["O", 0.5319, 0.0124, 0.9627], ["Al", 0.0327, 0.2238, 0.8568], ["Be", 0.323, 0.3151, 0.9472], ["Be", 0.607, 0.7038, 0.7829], ["O", 0.9775, 0.9949, 0.963], ["O", 0.8428, 0.1478, 0.665], ["O", 0.0093, 0.9734, 0.7585], ["Be", 0.6906, 0.1689, 0.9494], ["O", 0.093, 0.2714, 0.7672], ["O", 0.6563, 0.3409, 0.6648], ["Be", 0.2782, 0.1868, 0.8424], ["O", 0.9913, 0.4456, 0.666], ["Be", 0.1893, 0.7193, 0.8513], ["O", 0.3583, 0.8735, 0.8172], ["O", 0.7966, 0.1796, 0.7637], ["Be", 0.1846, 0.374, 0.915], ["O", 0.9402, 0.6881, 0.7525], ["O", 0.7263, 0.7984, 0.7592], ["O", 0.8191, 0.1428, 0.9637], ["O", 0.3551, 0.6826, 0.6675], ["Be", 0.1917, 0.8659, 0.8965], ["O", 0.7215, 0.5342, 0.8082], ["O", 0.8331, 0.1412, 0.8625], ["Be", 0.9858, 0.2907, 0.6788], ["Be", 0.2375, 0.0072, 0.946], ["Be", 0.1356, 0.1511, 0.6782], ["O", 0.6462, 0.021, 0.8159], ["Be", 0.5368, 0.2412, 0.8543], ["O", 0.3125, 0.1602, 0.963], ["Be", 0.6247, 0.6837, 0.8595], ["O", 0.0159, 0.5625, 0.9601], ["O", 0.4011, 0.0468, 0.769], ["O", 0.7615, 0.6687, 0.8608], ["Be", 0.7135, 0.1493, 0.8408], ["Be", 0.6265, 0.8762, 0.8982], ["O", 0.836, 0.4595, 0.7145], ["O", 0.7957, 0.9913, 0.719], ["Be", 0.2259, 0.7309, 0.803], ["O", 0.2752, 0.5386, 0.9039], ["Al", 0.6144, 0.3938, 0.9372], ["Be", 0.5145, 0.0136, 0.6969], ["Be", 0.9831, 0.437, 0.8142], ["Be", 0.7928, 0.1497, 0.725], ["Be", 0.8241, 0.9833, 0.8702], ["Be", 0.7439, 0.5287, 0.8798], ["O", 0.3927, 0.2261, 0.8675], ["O", 0.641, 0.8416, 0.8634], ["O", 0.5775, 0.1201, 0.8639], ["O", 0.2966, 0.1663, 0.6647], ["Be", 0.6085, 0.6407, 0.7341], ["Be", 0.6094, 0.183, 0.8968], ["Be", 0.861, 0.9328, 0.7442], ["Be", 0.9605, 0.8184, 0.7744], ["O", 0.3369, 0.2603, 0.7661]]}, "definitions": "The barrier for holes is the channel's valence edge less the insulator's, and that for electrons is the insulator's conduction edge less the channel's. By our own rule, the glass's valence edge passes over one filled level for every 20 anions, which in oxides usually puts it 0.2 to 0.7 eV under the highest, and with nitrogen can put it further. Its conduction edge passes over up to as many empty levels that are spread over fewer than ten atoms.", "run_times": ["r²SCAN and HSE06 on the channel's crystal (8 atoms): 8 s on 16 vCPUs (Intel Xeon).", "melt, quench and vibrations of the glass with PET-MAD, 6 runs (147 atoms): 2,526 to 6,368 s each on 4 vCPUs (AMD EPYC).", "r²SCAN relaxation of the glass in the DFT code, 6 runs (147 atoms): 114 to 233 s each on 16 vCPUs (AMD EPYC).", "levels of the glass in the DFT code, once with HSE06 and twice with dielectric-dependent PBE0, 6 runs (147 atoms): 139 to 283 s each on 16 vCPUs (AMD EPYC, Intel Xeon).", "melt and quench of the insulator on the channel with PET-MAD, 10 runs (306 atoms): 818 to 2,389 s each on 16 vCPUs (AMD EPYC, Intel Xeon).", "r²SCAN relaxation of the stack in the DFT code, 10 runs (402 atoms): 170 to 422 s each on 16 vCPUs (AMD EPYC, Intel Xeon)."]}